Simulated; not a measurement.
{"formula": "CoSeI", "space_group": "Pmmn", "property": "band gap", "method": {"name": "HSE06, without phonons or spin–orbit coupling", "program": "dft", "known_error": "In our tests on eight compounds of Cr, Fe, Co or Ni without moments, HSE06's gap was always wider than the measured one, by 0.5 to 2.3 eV, about as much as it lay above plain r²SCAN's."}, "notes": ["If this gap lies between the filled and the empty d levels of Co, HSE06 may overstate it, since in pyrite it sets such levels over 1 eV farther apart than GW does (Zhang and Jiang, 2021, Front. Chem. 9, 747972).", "Spin–orbit coupling, which is left out, may narrow or close this gap.", "In our tests on 207 iodides, it took 0.2 eV off the gap in the median, and up to 0.5.", "HSE06's band edges were sought on its k-mesh, at points where the ground state's bands lie at or near their edges, and where its own levels pointed to a narrower gap. So a place that symmetry doesn't fix is usually taken from those bands, and is only rough.", "HSE06 with spin–orbit coupling isn't set up here for magnets.", "Coordinates of k are in the reciprocal axes of the conventional cell.", "The remaining notes are on the crystal's structure and ground state.", "Without a U, r²SCAN+rVV10 can turn an insulating oxide or halide with moments into a metal."], "caution": "Some of these results are doubtful; see the notes after them.", "values": {"band_gap_eV": 0.39, "gap_type": "indirect", "valence_top_at": "Γ", "conduction_bottom_at": "near k = (0.38, 0.01, 0.06)", "least_direct_gap_eV": 0.7, "least_direct_gap_at": "near k = (0, 0, 0.2)", "band_gap_with_spin_orbit_eV": null}, "structure": {"origin_choice": 2, "cell": {"a": 3.63, "b": 4.676, "c": 8.461}, "sites": [["Co", "2a", 0.25, 0.25, 0.1229], ["Se", "2b", 0.25, 0.75, 0.0584], ["I", "2b", 0.25, 0.75, 0.6623]], "relaxed_in": "r²SCAN+rVV10", "starting_structure": "a calculated one, made by putting other elements into a structure from the Materials Project or the Crystallography Open Database and relaxing it with the learned potential PET-OMat"}, "ground_state": {"method": "r²SCAN+rVV10", "program": "dft", "energy_above_hull_meV_per_atom": 70, "band_gap_eV": 0.0, "band_gap_with_spin_orbit_eV": 0.0, "magnetic_order": "ferromagnetic", "kind_of_order_is_decided_in_this_method": false}, "notes_on_the_results": {"notes": ["HSE06 loses the moments that r²SCAN+rVV10 has, so its result is for a state without any.", "The remaining notes are on the crystal's structure and ground state.", "The magnetic order is undecided, since the lowest states are too close to rank with confidence. DFT often gives a metal weak moments that the real one lacks, so this one's may not be real."]}, "run_times": {"this_property": ["HSE06 single point with band energies, 5 runs (6 atoms, 96 k-points, spin-polarised): from 39 s (bands at 4 k-points) to 68 s (bands at 8 k-points) on 16 vCPUs (AMD EPYC), summing to 4.5 min.", "PBEsol+U single point, 2 runs (6 atoms, 16 k-points, spin-polarised): 5 to 6 s each on 4 vCPUs (Intel Xeon 6975P-C).", "PBEsol+U search for the lowest filling of the orbitals (6 atoms, 16 k-points, spin-polarised, light settings): 12 s on 4 vCPUs (Intel Xeon 6975P-C).", "Together these used 74 vCPU-minutes."]}}